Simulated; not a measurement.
{"formula": "Pr2MoB2O9", "space_group": "P-1", "property": "point defect", "of": {"defect": "interstitial H"}, "method": {"name": "r²SCAN supercell at one k-point, searched from several starting structures in PBEsol, corrected for its size, and set against HSE06's band edges", "program": "VASP 6.6.1, with our DFT code for the band edges and the permittivity, and pydefect 0.10.1 for the correction", "known_error": "Hydrogen's levels were 0.07 eV from measured ones on average in eight semiconductors, though in wide gaps it came out deep where a shallow state is also seen; formation energies were 0.5 eV off for Schottky and Frenkel pairs, nearly all in halides, and a like calculation of neutral oxygen vacancies was 0.8 eV off."}, "notes": ["Charges from +1 to −3 were calculated, in a supercell of 84 atoms whose images lie 10.0 Å apart. There, at one mean-value k-point, away from Γ, VASP relaxed 18 defect structures with PBEsol, and then, with r²SCAN, the best at each charge that the defect held. A relaxation stops, often at its first step in the second functional, once it is predicted to gain under 4 meV more in the first or 8 meV in the second, and that gain is counted. One that runs out of steps may have up to 50 meV left. The size correction (after Kumagai and Oba) uses a static permittivity of 9.6 to 11.4 by axis.", "Aligned by the mean electrostatic potential, HSE06's valence-band top lies 0.80 eV below r²SCAN's, and its conduction-band bottom 0.35 eV above r²SCAN's, whose gap is 3.58 eV with the supercell's settings. The 4f electrons of Pr are held in the core, so any band edge, level or trapping that they would bring is left out. Unless it is said below, a deep level stays put while those edges move, so its depth changes by that edge's shift.", "The competing phases have Pr only as trivalent, so a real phase with another valence could raise the defect's least cost.", "A charge more negative than −1 would be unusual for this defect, and isn't counted. Its last electrons may be trapped on the host's atoms beside it. Whether a charge more negative than −1 is stable isn't known, since that turns on an energy that this method can't give.", "Only its likeliest places were calculated, so a lower one may have been missed. Only the nearest neighbours are listed, so longer bonds may be left out. In such a compound of Mo, HSE06's gap may be too wide as well as too narrow, and the levels' depths err with it. The edges' error also passes into the formation energies of charged states, and of those with a shallow or localised carrier.", "The remaining notes are on the crystal's structure and ground state.", "Pr is calculated as trivalent, with its 4f electrons held in the core, so their moment and levels are left out. Its PAW file is pslibrary's, regenerated with an added f projector that was set by agreement with VASP.", "Pr's filled 4f level can really lie above the anions' bands, and narrow the gap greatly.", "The gap in r²SCAN is usually too narrow, unless a real 4f level lies inside it."], "caution": "Some of these results are doubtful; see the notes after them.", "values": {"host_band_gap_eV": 4.73, "stable_charges": [1, -1], "further_charges_may_be_stable": true, "transition_levels": [{"charges": "+1/-1", "above_valence_band_eV": 3.9, "below_conduction_band_eV": 0.83}], "formation_energy_with_fermi_level_at_valence_band_top_eV": {"+1": -2.23, "0": 1.7, "-1": 5.58}, "formation_energy_with_fermi_level_in_mid_gap_eV": 0.14, "growth_for_these_energies": {"favours_the_defect": "most", "chemical_potentials_from_elements_at_0_K_eV": {"H": -0.71}, "in_equilibrium_with": ["H₂ gas at 1000 K and 1 bar"]}, "capture_of_a_carrier": {"charge_before": -1, "captures": "hole", "zero_phonon_line_eV": 3.87, "relaxation_energy_eV": 3.03, "mean_phonon_energy_meV": null, "huang_rhys_factor": null, "classical_barrier_to_nonradiative_capture_eV": null, "emission_peak_if_radiative_eV": null, "emission_width_at_300_K_eV": null}}, "structure": {"cell": {"a": 5.311, "b": 7.036, "c": 10.633, "alpha": 74.89, "beta": 76.24, "gamma": 73.38}, "sites": [["Pr", "2i", 0.1304, 0.4204, 0.3145], ["Pr", "2i", 0.3449, 0.2948, 0.9519], ["Mo", "2i", 0.4666, 0.7905, 0.4193], ["B", "2i", 0.0425, 0.9114, 0.1369], ["B", "2i", 0.2386, 0.7483, 0.8443], ["O", "2i", 0.0248, 0.7182, 0.1448], ["O", "2i", 0.0471, 0.6444, 0.8599], ["O", "2i", 0.1904, 0.9569, 0.8151], ["O", "2i", 0.1925, 0.3165, 0.5567], ["O", "2i", 0.2663, 0.9754, 0.0765], ["O", "2i", 0.2677, 0.7093, 0.5697], ["O", "2i", 0.3595, 0.0552, 0.378], ["O", "2i", 0.4211, 0.6729, 0.2993], ["O", "2i", 0.4897, 0.6366, 0.8656]], "relaxed_in": "r²SCAN", "starting_structure": "a measured one from the Crystallography Open Database"}, "ground_state": {"method": "r²SCAN", "program": "our DFT code", "energy_above_hull_meV_per_atom": 0, "magnetic_order_without_4f_moments": "none"}, "notes_on_the_results": {"notes": ["The level (+1/−1) takes more than one electron at once, but there the charge 0 lies 0.03 eV higher, so near that a negative U isn't shown.", "At a charge of +1, it has 1 O at 1.00 Å. At a charge of −1, it has 1 Mo at 1.72 Å and 1 Pr at 2.51 Å. At a charge of −2, with one unpaired electron and 81% of the atoms' spin on one Mo, it has 1 Mo at 1.73 Å, 1 O at 2.10 Å and 1 Pr at 2.46 Å, and one O atom has moved 0.7 Å away from it.", "At a charge of −1 the defect can capture a hole from the valence-band top, which frees 3.87 eV. The atoms then rearrange, by 6.9 amu^½ Å in mass-weighted distance, and give 3.03 eV to phonons, so the emission peaks at 0.85 eV. Of that relaxation, 0.29 eV is the correction for the cell's size, mostly for the ions' polarisation beyond it. The motion and its forces are only those within the cell. An atom moves by 1.5 Å or more, so that distance is too long if a like site lies nearer. By the forces that set off that motion, the phonons' mean energy is 33 meV, and so the Huang–Rhys factor is 92. That makes the band 0.74 eV wide at half its height in the cold, and 0.99 eV at 300 K. The two states' parabolas cross 0.06 eV up, which is the classical barrier to capture without light. Any error in HSE06's gap passes into these energies. This capture is at the level (0/−1), 3.87 eV above the valence-band top and 0.86 eV below the conduction-band bottom. That isn't among the levels above, since the state at a charge of 0 misses being stable by 0.03 eV where it comes nearest. In that state, with one unpaired electron and 82% of the atoms' spin on one Mo, it has 1 O at 1.07 Å. One pair of parabolas doesn't describe so long a move, so the phonons' energy, the Huang–Rhys factor and the barrier can't be trusted. By these energies so much of what the capture frees goes to phonons that it would hardly give light, so its peak and width are only for information. The hole is taken from its band's edge, though by this method it first traps itself in this crystal, by 0.88 eV, which would lower the zero-phonon line by as much. In our tests in GaN, this method's emission peaks were 0.15 to 0.9 eV too low.", "These numbers aren't settled, and are only for information. With the Fermi level at the valence-band top, the formation energy came out at 10.09 eV at a charge of −2 and 15.00 eV at −3. Counted from the valence-band top, the runs put the level (−1/−2) at 4.51 eV.", "H₂ is taken as no richer than at 1000 K and 1 bar, and all else is at 0 K. Steam and hydrogen's other gaseous compounds are counted only as solids at 0 K, so in a crystal that hydrogen reduces easily the true formation energy is higher. With the Fermi level less than 2.23 eV above the valence-band top its energy is below zero, so it would form until it had pushed the Fermi level back."]}, "run_times": {"this_property": ["Our DFT code, r²SCAN single point (28 atoms, 24 k-points): 22 s on 4 vCPUs (AMD EPYC).", "Our DFT code, HSE06 single point with band energies (28 atoms, 18 k-points, bands at 5 k-points): 2.9 min on 16 vCPUs (AMD EPYC).", "Our DFT code, r²SCAN single point with band energies (28 atoms, 64 k-points, bands at 4 k-points): 13 s on 16 vCPUs (AMD EPYC).", "Our DFT code, r²SCAN DFPT Γ-point phonons, permittivity and Born charges with their ground state (28 atoms, 24 k-points): 31 min on 16 vCPUs (AMD EPYC).", "pydefect, finite-size charge corrections, 22 runs: 2 to 4 s each on 4 vCPUs (AMD EPYC), summing to 61 s.", "Its runs, timed or not, include those on the perfect crystal, and any on an element, but not those behind its hull of competing phases."]}}